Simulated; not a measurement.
{"fragment": "CHCHCHCHCHC", "formula": "C6H5", "face": "γ-TiAl(110)", "about": "Part of a network of reactions for the thermal atomic layer deposition of TiAl on itself. The slab was cut from the crystal at rev-vdW-DF2's lattice (a = 2.808, c = 4.064 Å), and is 8.4 Å thick, with its lowest 57% of atoms held and Al outermost. Its indices are those of the usual four-atom cell, whose a is √2 times that one. In rev-vdW-DF2 it had the lowest surface energy, by only 1 to 3%, of 8 endings of 5 low-index faces that aren't polar, each in its smallest cell, at chemical potentials midway between those of the film's equilibria with its two neighbouring solids. In rev-vdW-DF2's tests of this slab with Cl, CO and an adatom, a finer k-mesh than the energies' moved an energy of adsorption by up to 0.02 eV (1.3%), a wider cell (where the site was the same) by 0.02 eV (1.4%), and more held layers by 0.09 eV (6.0%), where the percentages are of those energies' mean size. The film is taken to be this form of the crystal, though it may grow in another, or be amorphous. The clean slab has no moment in rev-vdW-DF2, but r²SCAN+rVV10 has a magnetic state that is 5 meV an atom lower, which isn't used.", "method": "Plane-wave PAW DFT. rev-vdW-DF2 made the structures and vibrations, from starts that learned potentials proposed, and r²SCAN+rVV10, optB88-vdW and RPBE are single points on those structures. optB88-vdW is close kin to rev-vdW-DF2, so their agreement shows little, and RPBE has no dispersion, so it binds large fragments too weakly. A star marks what is adsorbed. Each fragment is alone in its cell on a clean face, where a film that grows is crowded and rough. Energies are electronic, with no zero-point energy unless they say so. The slab is Al48Ti36, with its lowest 48 atoms held, in a cell of 1.37 nm² by 25 Å, with a dipole correction. Its k-mesh is 2×2 shifted for structures and 3×3 for energies, which are extrapolated from a Gaussian smearing of 0.2 eV. Each energy had a search for lower electronic states. rev-vdW-DF2's also tested for a magnet, and the other methods have spin only where it found one. Free molecules and solids were relaxed in rev-vdW-DF2 too, in cells and meshes of their own, and each method has one cutoff for them and the slab. Atoms count as bonded within 1.22 times the sum of their covalent radii plus 0.1 Å, and hollows of different stacking aren't told apart. Wavenumbers are with the slab held still, so by the reduced mass the stretch of a bond to one of its atoms is too low, by up to about half where that atom is much the lighter.", "search": "The learned potential PET-MAD relaxed 112 starts, which were made by docking it at random sites. It then tried 96 changes to the lowest. Another learned potential relaxed 144 more starts. DFT relaxed 5 of the proposed structures.", "known_errors": ["Against 9 binding energies of H, O and small molecules on Ru, Rh and Ir, derived from measurements, the mean absolute error was 0.33 eV (29% of the mean size) in rev-vdW-DF2, 0.49 (43%) in r²SCAN+rVV10, 0.33 (29%) in optB88-vdW and 0.29 (25%) in RPBE. In rev-vdW-DF2, all of them were too strong. RPBE's error is mostly that of NH₃ and two alkanes, which it binds too weakly or not at all. In rev-vdW-DF2, 7 differences between them of over 0.2 eV (0.61 on average) were 25% off, and 100% had the right sign. So rev-vdW-DF2 missed our pass mark (0.2 eV and 25%, with differences under 50% off and 85% right in sign). Trends between faces are barely tested. No measured case had a halogen, a precursor or a large ligand, or was on Mo or a compound.", "A random 75 early fragments were searched again, about three times as hard and from another seed. In rev-vdW-DF2 that found a state over 0.1 eV lower (3% of a mean formation energy) in 6 of them, by at most 0.8 eV. The larger ones among them had had about 50 to 65 starts on PET-MAD, where later ones have 112."], "first_starts_that_became_something_else_on_PET-MAD": {"cyclo[CCHCHCHCHCH]*": 4, "cyclo[CCH(CHCHCH)CH]*": 3, "CHCHCHCHCCH*": 2, "CHCCHCHCHC* + H*": 1, "others": 2}, "formation_energy_eV": {"reaction": "6 CH4(g) → CHCHCHCHCHC* + 9.5 H2(g)", "rev-vdW-DF2": 6.26, "r²SCAN+rVV10": 7.12, "optB88-vdW": 6.21, "RPBE": 8.37, "range": "2.16 eV, 31% of their mean size (0.91 eV without RPBE)", "signs": "agree"}, "in_rev-vdW-DF2": {"bonded": "C to 2 Al and 2 Ti (×2); C to 1 Al (×2); C to 1 Al and 1 Ti", "bonds_to_the_slab_Å": {"C1–Ti(s)": [2.06, 2.21], "C1–Al(s)": [2.09, 2.11], "C2–Al(s)": [2.39], "C6–Al(s)": [2.09], "C8–Al(s)": [2.19], "C8–Ti(s)": [2.35], "C10–Ti(s)": [2.16, 2.65], "C10–Al(s)": [2.2, 2.25]}, "own_bonds_Å": {"C1–C2": 1.47, "C2–C4": 1.39, "C4–C6": 1.46, "C6–C8": 1.54, "C8–C10": 1.56}, "bader_charge_e": -4.36, "bader_charges_e": {"C1": -1.69, "C2": -0.19, "C4": -0.06, "C6": -0.5, "C8": -0.59, "C10": -1.32}, "work_function_eV": {"clean": 4.29, "with_it": 3.94}, "d_band_centre_of_the_bonded_atoms_when_clean_eV": 1.13, "largest_move_of_a_slab_atom_Å": 0.33, "poses_and_their_eV_above_it_on_the_structures_mesh": [["C to 2 Al and 2 Ti (×2); C to 1 Al (×2); C to 1 Al and 1 Ti", 0.0], ["C to 2 Al and 2 Ti; C to 1 Al (×2); C to 1 Al and 1 Ti; C to 1 Al and 2 Ti; H to 1 Ti", 0.09], ["C to 2 Al and 2 Ti; C to 1 Al (×2); C to 1 Al and 2 Ti; H to 1 Ti; C to 2 Al and 1 Ti", 0.16], ["C to 2 Al and 2 Ti (×2); C to 1 Al (×2); H to 1 Ti", 0.23]], "structure_Å": "C1 0.00 0.00 0.30; C2 -0.38 -0.20 1.70; H3 -0.36 0.67 2.38; C4 -0.77 -1.41 2.26; H5 -1.16 -1.33 3.29; C6 -0.87 -2.73 1.66; H7 -1.26 -3.44 2.41; C8 0.30 -3.42 0.93; H9 1.19 -3.37 1.63; C10 0.08 -4.92 0.59; H11 -0.07 -5.54 1.50; Ti(s) 0.01 -1.20 -1.38; Ti(s) 0.01 1.56 -1.27; Al(s) 2.07 0.21 0.05; Al(s) -2.09 0.21 0.07; Al(s) -2.31 -2.60 0.15; Ti(s) 0.06 -3.98 -1.35; Al(s) 2.11 -2.60 -0.01; Ti(s) 0.02 -6.75 -1.32; Al(s) -2.05 -5.37 0.01; Al(s) 2.14 -5.45 0.06"}, "run_times": ["a search for a fragment's poses with the learned potential PET-MAD (95 atoms): 1,162 s on 16 vCPUs (Intel Xeon).", "relaxations with a learned potential, and not DFT (95 atoms): 27 s on one shared H100.", "rev-vdW-DF2 relaxation of a slab, 6 runs (84 to 95 atoms): 24 to 259 s each on 16 vCPUs (AMD EPYC, Intel Xeon).", "rev-vdW-DF2 single point on a slab, with a search for lower electronic states, 4 runs (84 to 95 atoms): 22 to 634 s each on 16 vCPUs (AMD EPYC, Intel Xeon).", "r²SCAN+rVV10 single point on a slab, with a search for lower electronic states, 2 runs (84 to 95 atoms): 85 to 140 s each on 16 vCPUs (AMD EPYC).", "optB88-vdW single point on a slab, with a search for lower electronic states, 2 runs (84 to 95 atoms): 35 to 105 s each on 16 vCPUs (AMD EPYC, Intel Xeon).", "RPBE single point on a slab, with a search for lower electronic states, 2 runs (84 to 95 atoms): 26 to 35 s each on 16 vCPUs (AMD EPYC).", "rev-vdW-DF2 force constants of an adsorbate by finite differences in the DFT code, 2 runs (95 atoms): 524 to 555 s each on 16 vCPUs (AMD EPYC, Intel Xeon)."]}